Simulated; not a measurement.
{"formula": "Ag2In2Te3Se", "space_group": "C2", "property": "relaxed structure and formation energy", "method": {"name": "r²SCAN+rVV10", "program": "dft", "known_error": "On compounds with a large volume per atom in our tests, it missed measured formation enthalpies by 0.06 eV per atom and volumes by 1.7% on average. Its competing phases and elements may have used any of our builds. Put on one zero, their energies agreed within 0.13 meV per atom in nine of ten, but about one magnetic run in fifty ended in another state."}, "notes": ["A learned potential took the relaxation's first steps, and DFT finished it. No distortion of lower symmetry was looked for, except any that an order of spins or orbitals brings, so the crystal may be unstable against one.", "The values with spin–orbit coupling rest on a further run, with no atom moved. All the others leave it out.", "The hull is built from a list of measured and predicted phases of these elements, in the same method. Most of those were relaxed by a learned potential and then loosely by DFT, which in a few left the potential's cell as it was.", "In our tests the cohesive energies of 22 transition metals missed by 0.4 eV per atom on average, and a compound carries its elements' errors in proportion.", "A label such as Te1 counts that element's sites, in the structure's order.", "The formation energy is relative to fcc Ag, fcc In, trigonal Te and trigonal Se.", "Our list of phases has no other structure of this formula, so none was compared.", "r²SCAN+rVV10 puts Cu's and Ag's filled d levels too high, so such a compound's gap is typically 0.6 to 1.1 eV too narrow, and can close.", "With spin–orbit coupling a gap in r²SCAN+rVV10 is usually too narrow, so it needn't be nearer the real one than the gap without."], "caution": "Some of these results are doubtful; see the notes after them.", "values": {"formation_energy_eV_per_atom": -0.363, "energy_above_hull_meV_per_atom": 6, "cohesive_energy_eV_per_atom": 3.09, "band_gap_eV": 0.49, "gap_is_direct": true, "least_direct_gap_eV": 0.49, "density_g_per_cm3": 5.9, "volume_Å3_per_atom": 31.89, "magnetic_order": "none", "formation_energy_with_spin_orbit_eV_per_atom": -0.358, "band_gap_with_spin_orbit_eV": 0.35, "least_direct_gap_with_spin_orbit_eV": 0.35, "dimensions_of_bonding": 3, "is_polar": true, "nearest_neighbours_Å": {"In–Se": 2.62, "Ag–Se": 2.64, "Ag–Te": 2.77}, "neighbours": {"Ag": "1 Se at 2.64 Å and 3 Te (1 at 2.77 and 2 at 2.78 Å) [AgSeTe₃ tetrahedron, angles 105 to 114°]", "In": "1 Se at 2.62 Å and 3 Te (1 at 2.79, 1 at 2.80 and 1 at 2.81 Å) [InSeTe₃ tetrahedron]", "Te1": "2 Ag at 2.78 Å and 2 In at 2.81 Å", "Te2": "2 Ag at 2.77 and 2.78 Å and 2 In at 2.79 and 2.80 Å", "Se": "2 In at 2.62 Å and 2 Ag at 2.64 Å"}, "lowest_mixture_of_other_formulas": [{"formula": "AgInTe2", "space_group": "I-42d", "share_of_atoms": 0.7, "formation_energy_eV_per_atom": -0.325, "structure_is_from": "the Materials Project"}, {"formula": "AgIn3Se5", "space_group": "P1", "share_of_atoms": 0.225, "formation_energy_eV_per_atom": -0.6, "structure_is_by_analogy": true}, {"formula": "Ag2Te", "space_group": "P2_1/c", "share_of_atoms": 0.075, "formation_energy_eV_per_atom": -0.081, "structure_is_from": "the Materials Project"}], "energy_above_that_mixture_meV_per_atom": 6}, "structure": {"cell": {"a": 13.973, "b": 6.412, "c": 6.362, "beta": 116.46}, "sites": [["Ag", "4c", 0.1181, 0, 0.8545], ["In", "4c", 0.1224, 0.4795, 0.381], ["Te", "2a", 0, 0.7389, 0], ["Te", "4c", 0.2502, 0.7359, 0.7578], ["Se", "2b", 0, 0.2462, 0.5]], "relaxed_in": "r²SCAN+rVV10", "before_relaxation": {"source": "a calculated one from the Open Quantum Materials Database", "space_group": "C2", "cell": {"a": 14.158, "b": 6.464, "c": 6.453, "beta": 116.74}, "sites": [["Ag", "4c", 0.1208, 0, 0.8619], ["In", "4c", 0.1211, 0.4803, 0.3818], ["Te", "2a", 0, 0.7412, 0], ["Te", "4c", 0.2499, 0.7397, 0.7557], ["Se", "2b", 0, 0.2417, 0.5]]}}, "notes_on_the_results": {"notes": ["With a gap as narrow as this crystal's, r²SCAN+rVV10 can put the wrong valley lowest, as it does in Ge.", "Through its 3 Te and 1 Se, Ag shares corners with 4 Ag (Ag–Se/Te–Ag 106 to 112°) and 8 In. Through its 3 Te and 1 Se, In shares corners with 8 Ag and 4 In (In–Se/Te–In 107 to 111°).", "The relaxed crystal is itself among the listed phases, one from OQMD.", "No moments survive from a start with parallel spins.", "The band gap is direct, at Γ.", "Spin–orbit coupling changes the gap by at most a third, and on average narrows the direct gaps by under a third of the least one, so the bands are taken not to be inverted by it."]}, "run_times": {"relaxation_and_ground_state": ["The learned potential PET-MAD, first guess at the structure, which DFT may not use (8 atoms): 11 s on 4 vCPUs (Intel Xeon).", "r²SCAN+rVV10 single point, 3 runs (8 atoms): from 13 s (32 k-points, spin-polarised) to 26 s (147 k-points) on 4 vCPUs (AMD EPYC), summing to 52 s.", "r²SCAN+rVV10 single point (8 atoms, 192 k-points): 10 s on 16 vCPUs (AMD EPYC).", "r²SCAN+rVV10 relaxation (8 atoms, 75 k-points, 6 steps): 14 s on 16 vCPUs (AMD EPYC).", "r²SCAN+rVV10 single point with band energies (8 atoms, 96 k-points, bands at 141 k-points): 16 s on 16 vCPUs (AMD EPYC).", "r²SCAN+rVV10 single point with band energies (8 atoms, 96 k-points, bands at 5 k-points): 19 s on 4 vCPUs (AMD EPYC).", "r²SCAN+rVV10+SOC single point with band energies, 2 runs (8 atoms, 48 k-points): 13 s (bands at 9 k-points) and 27 s (with a search for the band edges over many further k-points) on 16 vCPUs (AMD EPYC).", "Together these used 27 vCPU-minutes."]}}